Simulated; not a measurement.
{"formula": "La(CN2)F", "space_group": "Cmcm", "property": "self-trapping of a carrier as a small polaron", "of": {"carrier": "electron"}, "method": {"name": "r²SCAN supercell at one k-point, searched from several distortions in PBEsol, with the carrier's self-interaction avoided by taking its energy from an orbital of the distorted, neutral cell and its forces from a run with a twentieth of it, and corrected for the cell's size", "program": "VASP 6.6.1, with our DFT code for the permittivities, and pydefect 0.10.1 for the correction", "known_error": "In 34 cases in oxides and halides, of which only three were free holes, it agreed with measurement on whether a carrier traps itself."}, "notes": ["The remaining notes are on the crystal's structure and ground state.", "The gap in r²SCAN is typically 20 to 30% too narrow, by our tests."], "caution": "Some of these results are doubtful; see the notes after them.", "structure": {"cell": {"a": 3.877, "b": 8.736, "c": 7.84}, "sites": [["La", "4c", 0, 0.2774, 0.25], ["C", "4a", 0, 0, 0], ["N", "8f", 0, 0.1316, 0.5525], ["F", "4c", 0, 0.5822, 0.25]], "relaxed_in": "r²SCAN", "starting_structure": "a calculated one from the Materials Project"}, "values": {"trapping_energy_eV": null}, "ground_state": {"method": "r²SCAN", "program": "our DFT code", "energy_above_hull_meV_per_atom": 0, "magnetic_order": "none"}, "notes_on_the_results": {"notes": ["The supercell has 80 atoms, and its images lie 11.0 Å apart. In that cell, at one mean-value k-point, away from Γ, VASP relaxed three starting distortions with PBEsol, and then with r²SCAN the two lowest that stayed localised. In r²SCAN, at that k-point, the undistorted cell's lowest empty orbital is 72% on La, 19% on C and 10% on N, counting only what lies within spheres about the atoms, which would miss much of it if it is s-like. The electron's level is the energy of the lowest empty orbital of the distorted, neutral cell.", "Self-trapping energy: not settled, since the electron is bound by 0.12 eV on La, whose empty 4f levels r²SCAN puts too low, so neither the site nor the energy can be trusted.", "In the lowest state whose relaxation finished in r²SCAN, the electron gains 0.12 eV over a free one at the conduction-band bottom, and its level lies 1.97 eV below that edge. These numbers, and the structure below, are only for information and may be wrong.", "23% of its orbital is on one La, with 20% on one C, 30% in all on two N and 6% on another La, up to 5.8 Å away. The first La's 3 bonds to F, of 2.58 to 2.66 Å, lengthen by between 0.02 and 0.27 Å, and its 6 bonds to N, of 2.60 to 2.69 Å, change by between −0.10 and +0.09 Å. At one C, the angle between its two bonds closes from 180° to 149°.", "These energies already include pydefect's correction for the cell's small size, mostly for the ions' polarisation beyond it. It lowers the electron's energy by 0.37 eV and deepens its level by 0.71 eV, but those parts depend on the supercell. The correction uses a high-frequency permittivity of 3.4 to 4.9 by axis, and a static permittivity of 11.8 to 19.0 by axis."]}, "run_times": {"this_property": ["Our DFT code, r²SCAN single point (10 atoms, 80 k-points): 5 s on 4 vCPUs (AMD EPYC).", "Our DFT code, r²SCAN DFPT Γ-point phonons, permittivity and Born charges with their ground state (10 atoms, 80 k-points, further k-points of its own for the field's response): 18 s on 16 vCPUs (AMD EPYC).", "pydefect, finite-size charge corrections, 6 runs: 3 to 8 s each on 4 vCPUs (AMD EPYC), summing to 28 s."]}}